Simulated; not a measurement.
{"formula": "Na3MnH6", "space_group": "Fm-3m", "property": "magnetic ground state among collinear orders", "method": {"name": "r²SCAN", "program": "dft", "known_error": "On insulators without a U in our tests, it told rightly whether a magnet has a net moment or is an antiferromagnet in 124 of 135, missed measured ordered moments by 0.4 μB on average, and gave an order to 9 of 22 that really have none. Its competing phases and elements may have used any of our builds. Put on one zero, their energies agreed within 0.13 meV per atom in nine of ten, but about one magnetic run in fifty ended in another state."}, "notes": ["The moments are spins alone, and a site's is that within a sphere whose radius is about 0.4 of its atom's shortest bond."], "caution": "Some of these results are doubtful; see the notes after them.", "structure": {"cell": {"a": 7.525}, "sites": [["Na", "4a", 0, 0, 0], ["Na", "8c", 0.25, 0.25, 0.25], ["Mn", "4b", 0.5, 0.5, 0.5], ["H", "24e", 0.2826, 0, 0]], "relaxed_in": "r²SCAN", "starting_structure": "a calculated one from the Alexandria database"}, "values": {"magnetic_order": "ferromagnetic", "kind_of_order_is_decided_in_this_method": false, "net_moment_μB_per_formula_unit": 2.0, "magnetisation_T": 0.22, "site_moments_μB": {"Mn": 1.55}, "list_of_orders_from_another_structure_or_filling": [{"order": "spins opposed in half of the Mn–Mn pairs at 5.31 Å", "energy_meV_per_magnetic_atom": -219}, {"order": "spins opposed in 2/3 of the Mn–Mn pairs at 5.31 Å", "energy_meV_per_magnetic_atom": -184}, {"order": "parallel spins", "energy_meV_per_magnetic_atom": 0}, {"order": "no moments", "energy_meV_per_magnetic_atom": 1526}]}, "ground_state": {"method": "r²SCAN", "program": "dft", "energy_above_hull_meV_per_atom": 14}, "notes_on_the_results": {"notes": ["Opposed spins lay about as low or lower in the rougher runs, and that order may not have been relaxed in the structure by which parallel spins then gained, so the kind of order isn't decided.", "By their coarse meshes of k-points, the list's energies can be several meV off.", "This is the lowest state found from seven collinear starts. The list's distances and energies, per Mn, are from rougher runs with fewer k-points, on the structure to which parallel spins first relaxed. With the two compared states relaxed and with the full k-points, the best other state lies 7.5 meV per Mn higher. In the list, the states at 0 and +1526 are metals.", "Parallel spins end 231 meV per Mn lower from a later start than from their first one, which may come from another structure, other moments or another filling of the orbitals.", "A distortion to a lower symmetry strains the crystal by up to 1.0% and shifts atoms by up to 0.04 Å, which is averaged out in the structure that is given.", "The list is from before parallel spins gained 231 meV per Mn, so its differences hold much of that gain, and aren't couplings of the spins.", "Without a U, the gap in r²SCAN of a compound with moments on an open d shell can be several times too narrow."]}}